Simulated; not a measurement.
{"formula": "YOF", "space_group": "R-3m", "property": "a dopant's or impurity's charge states, levels and formation energy", "of": {"defect": "Co on Y's site"}, "series": ["Guests on Y's site in YOF (R-3m)", "Co on Y's site in different crystals"], "results": {"r²SCAN": {"method": {"name": "r²SCAN supercell at one k-point, searched from several starting structures in PBEsol, corrected for its size, and set against HSE06's band edges, with the energies of the states that are stable or nearly so from a larger supercell of 132 atoms", "program": "VASP 6.6.1 for the supercells and the alignment of the band edges, and our DFT code for the host's permittivities, gap in HSE06 and competing phases, with our own scripts for the search, the relaxations and the size correction", "known_error": "As it's run here, against 45 measured levels of 3d metals on a site (19 in Si or Ge), this method was 0.21 eV off on average, or 17% of the gap (101% at worst), and mostly too high, where guessing mid-gap is 24% off. Any that it didn't find in the gap (8) count as at its edge. That missed our pass mark, since it often mistook the change from one guest to another. As it's run here, 30 levels of 3d metals were 0.19 eV from measured ones on average, or 22% of their mean depth, and mostly too high. Any that it didn't find in the gap (1) count as at its edge. The tests of the method as it's run here weren't blind: the calculation, and our rules for which values count, were refined after results on those cases had been seen, though nothing was fitted to them. With earlier builds and no larger supercell, a blind test passed our mark on 28 levels of Ti to Cu, nearly all in tetrahedral semiconductors, whose depths were 0.18 eV from measured ones on average (21% of the mean depth), though both in gaps of over 3.5 eV were 0.8 eV too high. Formation energies were checked only for 8 interstitial 3d metals in Si, and were 0.43 eV (16%) from measured ones on average, and mostly too low.", "formation_energies": "They are VASP's, all lowered by 0.08 eV, which is our DFT code's difference from it on single points at a charge of −1, each with its own elements. That is because VASP's PAW files here are lighter. At a charge of +3 the shifted energy still lies about 0.17 eV above our DFT code's."}, "values": {"host_band_gap_in_HSE06_eV": 6.64, "stable_charges": [1, 0, -1, -2, -3], "further_charges_may_be_stable": true, "transition_levels": [{"charges": "+1/0", "above_valence_band_eV": 1.6, "below_conduction_band_eV": 5.04}, {"charges": "0/-1", "above_valence_band_eV": 2.81, "below_conduction_band_eV": 3.83}, {"charges": "-1/-2", "above_valence_band_eV": 5.13, "below_conduction_band_eV": 1.5}, {"charges": "-2/-3", "above_valence_band_eV": 6.18, "below_conduction_band_eV": 0.46}], "formation_energy_with_fermi_level_at_valence_band_top_eV": {"+1": 0.21, "0": 1.81, "-1": 4.62, "-2": 9.75, "-3": 15.93, "-4": 22.78}, "formation_energy_with_fermi_level_in_mid_gap_eV": 1.3, "growth_for_these_energies": {"favours_the_defect": "most", "chemical_potentials_from_elements_at_0_K_eV": {"Co": -1.77, "Y": -8.27}, "in_equilibrium_with": ["O₂ gas at 1000 K and 1 bar", "solid Co₃O₄ from the Materials Project", "solid Y₃O₂F₅ (structure by analogy)"]}, "unpaired_electrons": {"+1": 5, "0": 4, "-1": 3, "-2": 2, "-3": 1}, "capture_of_a_carrier": {"charge_before": 0, "captures": "electron", "zero_phonon_line_eV": 3.83, "relaxation_energy_eV": 1.38, "mean_phonon_energy_meV": 61, "huang_rhys_factor": 22.8, "classical_barrier_to_nonradiative_capture_eV": 1.08, "emission_peak_if_radiative_eV": 2.45, "emission_width_at_300_K_eV": 0.75}}, "bader_charges": {"method": "Bader's partition of r²SCAN's density in our DFT code, on VASP's structures and spins, in units of e. They are usually much smaller than formal charges.", "by_the_cell's_charge": {"+3": {"guest": 1.73, "atom_that_it_replaces": 2.29, "nearest_neighbours": [{"element": "O", "count": 3, "mean_charge": -0.91, "in_the_perfect_crystal": -1.44}, {"element": "F", "count": 2, "mean_charge": -0.79, "in_the_perfect_crystal": -0.85}]}, "+1": {"guest": 1.75, "atom_that_it_replaces": 2.29, "nearest_neighbours": [{"element": "O", "count": 4, "mean_charge": -1.2, "in_the_perfect_crystal": -1.44}]}, "0": {"guest": 1.62, "atom_that_it_replaces": 2.29, "nearest_neighbours": [{"element": "O", "count": 4, "mean_charge": -1.33, "in_the_perfect_crystal": -1.44}]}, "−1": {"guest": 1.35, "atom_that_it_replaces": 2.29, "nearest_neighbours": [{"element": "O", "count": 4, "mean_charge": -1.4, "in_the_perfect_crystal": -1.44}]}, "−2": {"guest": 0.76, "atom_that_it_replaces": 2.29, "nearest_neighbours": [{"element": "O", "count": 3, "mean_charge": -1.4, "in_the_perfect_crystal": -1.44}]}, "−3": {"guest": 0.31, "atom_that_it_replaces": 2.29, "nearest_neighbours": [{"element": "O", "count": 3, "mean_charge": -1.4, "in_the_perfect_crystal": -1.44}]}}}, "second_code": {"method": "Our DFT code repeated the stable states in r²SCAN as single points on VASP's structures and spins, with its own PAW files and its own energies of the elements. It then searched each for a lower electronic state, with the spin free and the atoms held. The structures, the band edges, any change in a larger supercell and any hydrogen-like estimate are taken from the first calculation, so those aren't checked.", "levels_above_valence_band": {"(+1/0)": {"VASP_eV": 1.6, "dft_eV": 1.63, "difference_as_percent_of_the_gap": 0.4}, "(0/−1)": {"VASP_eV": 2.81, "dft_eV": 2.85, "difference_as_percent_of_the_gap": 0.6}, "(−1/−2)": {"VASP_eV": 5.13, "dft_eV": 5.13, "difference_as_percent_of_the_gap": -0.1}, "(−2/−3)": {"VASP_eV": 6.18, "dft_eV": 6.17, "difference_as_percent_of_the_gap": -0.1}}, "formation_energy_from_the_elements_in_mid_gap": {"VASP_eV": 7.86, "dft_eV": 7.79, "difference_as_percent": -1.0}, "search_by_charge": {"+3": "It found no state more than 0.05 eV lower.", "+1": "It found no state more than 0.05 eV lower.", "0": "It found no state more than 0.05 eV lower.", "−1": "It found no state more than 0.05 eV lower.", "−2": "It found no state more than 0.05 eV lower.", "−3": "It found no state more than 0.05 eV lower."}}}, "HSE06": {"method": {"name": "HSE06 supercell at one k-point, with the atoms relaxed from where r²SCAN left them after a search in PBEsol, and also from where the other hybrid did, and corrected for its size, with r²SCAN's changes of energy in a larger supercell of 132 atoms", "program": "Our DFT code, after the semilocal runs in VASP 6.6.1, with our own scripts for the search, the relaxations and the size correction", "known_error": "As it's run here, against 45 measured levels of 3d metals on a site (19 in Si or Ge), this method was 0.18 eV off on average, or 16% of the gap (101% at worst), where guessing mid-gap is 24% off. Any that it didn't find in the gap (7) count as at its edge. That missed our pass mark, since it often mistook the change from one guest to another. As it's run here, 30 levels of 3d metals were 0.18 eV from measured ones on average, or 21% of their mean depth. Any that it didn't find in the gap (5) count as at its edge. The tests of the method as it's run here weren't blind: the calculation, and our rules for which values count, were refined after results on those cases had been seen, though nothing was fitted to them."}, "values": {"host_band_gap_eV": 6.64, "stable_charges": [1, 0, -1, -2, -3], "further_charges_may_be_stable": true, "transition_levels": [{"charges": "+1/0", "above_valence_band_eV": 1.06, "below_conduction_band_eV": 5.58}, {"charges": "0/-1", "above_valence_band_eV": 2.48, "below_conduction_band_eV": 4.16}, {"charges": "-1/-2", "above_valence_band_eV": 5.48, "below_conduction_band_eV": 1.16}, {"charges": "-2/-3", "above_valence_band_eV": 6.41, "below_conduction_band_eV": 0.23}], "capture_of_a_carrier": {"charge_before": 0, "captures": "electron", "zero_phonon_line_eV": 4.16, "relaxation_energy_eV": 1.57, "mean_phonon_energy_meV": 63, "huang_rhys_factor": 25.0, "classical_barrier_to_nonradiative_capture_eV": 1.07, "emission_peak_if_radiative_eV": 2.59, "emission_width_at_300_K_eV": 0.81}}}, "DD-RSH-CAM": {"method": {"name": "DD-RSH-CAM supercell at one k-point, with the atoms relaxed from where r²SCAN left them after a search in PBEsol, and also from where the other hybrid did, and corrected for its size, with r²SCAN's changes of energy in a larger supercell of 132 atoms", "program": "Our DFT code, after the semilocal runs in VASP 6.6.1, with our own scripts for the search, the relaxations and the size correction", "known_error": "As it's run here, against 42 measured levels of 3d metals on a site (19 in Si or Ge), this method was 0.23 eV off on average, or 19% of the gap (89% at worst), where guessing mid-gap is 24% off. Any that it didn't find in the gap (7) count as at its edge. That missed our pass mark, since it often mistook the change from one guest to another. It gave no value for 3 more. As it's run here, 27 levels of 3d metals were 0.44 eV from measured ones on average, or 51% of their mean depth. We count that as a miss. Any that it didn't find in the gap (7) count as at its edge. It gave no value for 3 more, which may be the harder ones. The tests of the method as it's run here weren't blind: the calculation, and our rules for which values count, were refined after results on those cases had been seen, though nothing was fitted to them."}, "values": {"host_band_gap_eV": 8.52, "stable_charges": [3, 0, -1, -2, -4], "further_charges_may_be_stable": true, "transition_levels": [{"charges": "+3/0", "above_valence_band_eV": 2.2, "below_conduction_band_eV": 6.32}, {"charges": "0/-1", "above_valence_band_eV": 3.5, "below_conduction_band_eV": 5.02}, {"charges": "-1/-2", "above_valence_band_eV": 7.65, "below_conduction_band_eV": 0.88}, {"charges": "-2/-4", "above_valence_band_eV": 8.08, "below_conduction_band_eV": 0.45}], "capture_of_a_carrier": {"charge_before": 0, "captures": "electron", "zero_phonon_line_eV": 5.02, "mean_phonon_energy_meV": 68, "huang_rhys_factor": 26.7, "classical_barrier_to_nonradiative_capture_eV": 1.4, "emission_peak_if_radiative_eV": 3.2, "emission_width_at_300_K_eV": 0.89}}}}, "formation_energy_from_the_elements_in_mid_gap": {"about": "The guest comes from its element at 0 K, and any atom that it replaces returns to its own, so no compound limits their chemical potentials. The Fermi level is in the middle of HSE06's gap, and each method has its own lowest charge there. The elements have r²SCAN's structures and magnetic orders in each method, but for weak moments and moves worth under 0.05 eV, and any change that r²SCAN found in a larger supercell is added in each. Unless it's noted otherwise, the r²SCAN and rev-vdW-DF2 values are VASP's, shifted by our DFT code's difference from it on single points in r²SCAN. The HSE06 value comes from the same code and supercells as its levels, with no dispersion forces. The rev-vdW-DF2 value comes from single points in VASP on r²SCAN's structures and spins, at each charge within 0.5 eV of the lowest in r²SCAN. HSE06's and rev-vdW-DF2's formation energies haven't been checked against measurements. HSE06's value rests on elemental Co and Y, and a hybrid is poorly suited to a magnetic metal.", "r²SCAN": {"program": "VASP, shifted towards our DFT code", "charge": -1, "energy_eV": 7.79}, "HSE06": {"program": "our DFT code", "charge": -1, "energy_eV": 6.55, "by_charge_with_fermi_level_at_valence_band_top_eV": {"+1": 6.33, "0": 7.39, "−1": 9.87, "−2": 15.35, "−3": 21.76}}, "rev-vdW-DF2": {"program": "VASP, shifted towards our DFT code", "charge": -1, "energy_eV": 8.29}, "agreement": {"on_the_sign": "they agree", "spread_eV": 1.74, "spread_as_percent_of_the_mean_size": 23}}, "explaining_quantities": {"about": "These are for the first supercell, and the charges that came out stable, except those whose energy is only an estimate. Each functional relaxes from the last one's structure, and stops once it's predicted to gain under 8 meV more (16 in r²SCAN, after its first step), so distances may be a few hundredths of an Å off its own minimum, or still the last one's. One k-point can split bonds that should be equal, by as much as 6% for a soft centre in a narrow gap, and so a splitting of that size doesn't show a real distortion. A guest's move off its site may be false too. Orbitals are Kohn–Sham ones at the supercell's one k-point, which misses the band edges, and count from that functional's own valence-band top with no correction for the cell's charge, so they aren't transition levels. The nearest atoms needn't all be bonded.", "host_band_edges_on_r²SCAN's_structure_with_the_mean_potentials_aligned": {"r²SCAN": {"valence_band_top_eV": 0.0, "conduction_band_bottom_eV": 5.5}, "HSE06": {"valence_band_top_eV": -0.74, "conduction_band_bottom_eV": 5.89}}, "host_static_permittivity_in_r²SCAN_principal_values": [11.8, 12.6, 12.6], "r²SCAN": {"moments_and_shares": "within VASP's atomic spheres", "nearest_atoms_of_the_replaced_atom_Å": {"O": [2.26, 2.26, 2.26, 2.27], "F": [2.42, 2.43, 2.43, 2.43]}, "by_charge": {"+3": {"is_settled": false, "nearest_atoms_Å": {"O": [1.75, 1.79, 1.8, 2.49], "F": [1.94, 2.06, 2.96, 2.97]}, "guest_off_its_site_Å": 0.69, "largest_move_of_a_host_atom_Å": 1.44, "the_cell's_moment_μB": 3, "moment_on_the_guest_μB": 2.23, "highest_filled_orbital": {"eV": -0.02, "percent_on_the_guest": 1}, "lowest_empty_orbital": {"eV": 1.07, "percent_on_the_guest": 64}}, "+1": {"nearest_atoms_Å": {"O": [1.8, 1.81, 1.81, 1.88], "F": [3.05, 3.09, 3.11], "Y": [3.19]}, "guest_off_its_site_Å": 0.67, "largest_move_of_a_host_atom_Å": 0.4, "the_cell's_moment_μB": 5, "moment_on_the_guest_μB": 3.15, "highest_filled_orbital": {"eV": -0.05, "percent_on_the_guest": 1}, "lowest_empty_orbital": {"eV": 1.24, "percent_on_the_guest": 70}}, "0": {"nearest_atoms_Å": {"O": [1.84, 1.86, 1.97, 1.98], "F": [2.95, 3.0, 3.03, 3.08]}, "guest_off_its_site_Å": 0.57, "largest_move_of_a_host_atom_Å": 0.3, "the_cell's_moment_μB": 4, "moment_on_the_guest_μB": 2.99, "highest_filled_orbital": {"eV": 0.97, "percent_on_the_guest": 72}, "lowest_empty_orbital": {"eV": 2.13, "percent_on_the_guest": 83}}, "-1": {"nearest_atoms_Å": {"O": [2.05, 2.05, 2.05, 2.14], "F": [2.79, 2.8, 2.81, 2.82]}, "guest_off_its_site_Å": 0.34, "largest_move_of_a_host_atom_Å": 0.22, "the_cell's_moment_μB": 3, "moment_on_the_guest_μB": 2.67, "highest_filled_orbital": {"eV": 1.99, "percent_on_the_guest": 87}, "lowest_empty_orbital": {"eV": 4.24, "percent_on_the_guest": 88}}, "-2": {"nearest_atoms_Å": {"O": [1.92, 1.92, 2.07, 3.18], "F": [2.41], "Y": [2.91, 2.92, 3.17]}, "guest_off_its_site_Å": 1.02, "largest_move_of_a_host_atom_Å": 0.26, "the_cell's_moment_μB": 2, "moment_on_the_guest_μB": 1.97, "highest_filled_orbital": {"eV": 3.52, "percent_on_the_guest": 87}, "lowest_empty_orbital": {"eV": 5.53, "percent_on_the_guest": 81}}, "-3": {"nearest_atoms_Å": {"O": [1.96, 1.96, 2.11], "F": [2.42], "Y": [2.76, 2.77, 2.94, 2.96]}, "guest_off_its_site_Å": 1.27, "largest_move_of_a_host_atom_Å": 0.32, "the_cell's_moment_μB": 1, "moment_on_the_guest_μB": 1.48, "highest_filled_orbital": {"eV": 4.07, "percent_on_the_guest": 87}, "lowest_empty_orbital": {"eV": 5.55, "percent_on_the_guest": 13}}}}, "HSE06": {"moments_and_shares": "Hirshfeld's and Voronoi's, in our DFT code", "nearest_atoms_of_the_replaced_atom_Å": {"O": [2.26, 2.26, 2.26, 2.26], "F": [2.43, 2.43, 2.43, 2.43]}, "by_charge": {"+3": {"is_settled": false, "nearest_atoms_Å": {"O": [2.04, 2.57], "F": [1.99, 2.01, 2.91, 2.93]}, "guest_off_its_site_Å": 0.72, "largest_move_of_a_host_atom_Å": 1.25, "the_cell's_moment_μB": 3, "moment_on_the_guest_μB": 3.14, "highest_filled_orbital": {"eV": -0.03, "percent_on_the_guest": 1}, "lowest_empty_orbital": {"eV": 2.5, "percent_on_the_guest": 1}}, "+1": {"nearest_atoms_Å": {"O": [1.78, 1.79, 1.8, 1.86], "F": [3.06, 3.09, 3.11], "Y": [3.19]}, "guest_off_its_site_Å": 0.66, "largest_move_of_a_host_atom_Å": 0.41, "the_cell's_moment_μB": 5, "moment_on_the_guest_μB": 3.29, "highest_filled_orbital": {"eV": -0.06, "percent_on_the_guest": 0}, "lowest_empty_orbital": {"eV": 2.83, "percent_on_the_guest": 69}}, "0": {"nearest_atoms_Å": {"O": [1.84, 1.86, 1.95, 1.98], "F": [2.95, 2.99, 3.02, 3.09]}, "guest_off_its_site_Å": 0.56, "largest_move_of_a_host_atom_Å": 0.31, "the_cell's_moment_μB": 4, "moment_on_the_guest_μB": 3.13, "highest_filled_orbital": {"eV": 0.14, "percent_on_the_guest": 31}, "lowest_empty_orbital": {"eV": 3.97, "percent_on_the_guest": 81}}, "-1": {"nearest_atoms_Å": {"O": [2.06, 2.06, 2.06, 2.13], "F": [2.8, 2.81, 2.82, 2.85]}, "guest_off_its_site_Å": 0.35, "largest_move_of_a_host_atom_Å": 0.22, "the_cell's_moment_μB": 3, "moment_on_the_guest_μB": 2.74, "highest_filled_orbital": {"eV": 1.06, "percent_on_the_guest": 71}, "lowest_empty_orbital": {"eV": 6.27, "percent_on_the_guest": 67}}, "-2": {"nearest_atoms_Å": {"O": [1.96, 1.96, 2.09, 3.16], "F": [2.41], "Y": [2.93, 2.94, 3.2]}, "guest_off_its_site_Å": 0.96, "largest_move_of_a_host_atom_Å": 0.26, "the_cell's_moment_μB": 2, "moment_on_the_guest_μB": 1.98, "highest_filled_orbital": {"eV": 3.34, "percent_on_the_guest": 79}, "lowest_empty_orbital": {"eV": 6.78, "percent_on_the_guest": 4}}, "-3": {"nearest_atoms_Å": {"O": [2.01, 2.01, 2.14], "F": [2.4], "Y": [2.77, 2.79, 2.96, 2.98]}, "guest_off_its_site_Å": 1.22, "largest_move_of_a_host_atom_Å": 0.32, "the_cell's_moment_μB": 1, "moment_on_the_guest_μB": 1.57, "highest_filled_orbital": {"eV": 4.34, "percent_on_the_guest": 39}, "lowest_empty_orbital": {"eV": 6.64, "percent_on_the_guest": 13}}}}, "DD-RSH-CAM": {"moments_and_shares": "Hirshfeld's and Voronoi's, in our DFT code", "nearest_atoms_of_the_replaced_atom_Å": {"O": [2.26, 2.26, 2.26, 2.26], "F": [2.43, 2.43, 2.43, 2.43]}, "by_charge": {"+4": {"is_settled": false, "nearest_atoms_Å": {"O": [1.75, 1.93, 2.03, 2.56], "F": [1.89, 1.94, 2.67, 3.02]}, "guest_off_its_site_Å": 0.7, "largest_move_of_a_host_atom_Å": 1.13, "the_cell's_moment_μB": 6, "moment_on_the_guest_μB": 3.42, "highest_filled_orbital": {"eV": -0.06, "percent_on_the_guest": 0}, "lowest_empty_orbital": {"eV": 4.68, "percent_on_the_guest": 9}}, "+3": {"nearest_atoms_Å": {"O": [2.05, 2.58], "F": [1.95, 1.96, 2.94, 2.96]}, "guest_off_its_site_Å": 0.74, "largest_move_of_a_host_atom_Å": 1.26, "the_cell's_moment_μB": 3, "moment_on_the_guest_μB": 3.4, "highest_filled_orbital": {"eV": -0.04, "percent_on_the_guest": 0}, "lowest_empty_orbital": {"eV": 5.18, "percent_on_the_guest": 1}}, "0": {"nearest_atoms_Å": {"O": [1.84, 1.85, 1.93, 1.95], "F": [2.98, 3.02, 3.05, 3.13]}, "guest_off_its_site_Å": 0.57, "largest_move_of_a_host_atom_Å": 0.32, "the_cell's_moment_μB": 4, "moment_on_the_guest_μB": 3.4, "highest_filled_orbital": {"eV": -0.06, "percent_on_the_guest": 0}, "lowest_empty_orbital": {"eV": 7.09, "percent_on_the_guest": 70}}, "-1": {"nearest_atoms_Å": {"O": [2.07, 2.08, 2.08, 2.14], "F": [2.81, 2.82, 2.82, 2.86]}, "guest_off_its_site_Å": 0.34, "largest_move_of_a_host_atom_Å": 0.23, "the_cell's_moment_μB": 3, "moment_on_the_guest_μB": 2.84, "highest_filled_orbital": {"eV": 0.21, "percent_on_the_guest": 35}, "lowest_empty_orbital": {"eV": 8.62, "percent_on_the_guest": 2}}, "-2": {"nearest_atoms_Å": {"O": [1.96, 1.96, 2.06, 3.14], "F": [2.38], "Y": [2.95, 2.95, 3.2]}, "guest_off_its_site_Å": 0.94, "largest_move_of_a_host_atom_Å": 0.24, "the_cell's_moment_μB": 2, "moment_on_the_guest_μB": 2.42, "highest_filled_orbital": {"eV": 4.95, "percent_on_the_guest": 46}, "lowest_empty_orbital": {"eV": 8.62, "percent_on_the_guest": 5}}, "-4": {"nearest_atoms_Å": {"O": [2.12, 2.13, 2.17], "F": [2.34], "Y": [2.71, 2.72, 2.86, 2.87]}, "guest_off_its_site_Å": 1.31, "largest_move_of_a_host_atom_Å": 0.31, "the_cell's_moment_μB": 2, "moment_on_the_guest_μB": 1.95, "highest_filled_orbital": {"eV": 5.74, "percent_on_the_guest": 24}, "lowest_empty_orbital": {"eV": 8.8, "percent_on_the_guest": 0}}}}}, "structure": {"host": {"relaxed_in": "r²SCAN", "relaxed_by": "our DFT code", "cell": {"a": 3.796, "c": 18.899}, "sites": [["Y", "6c", 0, 0, 0.2415], ["O", "6c", 0, 0, 0.1213], ["F", "6c", 0, 0, 0.3695]], "starting_structure": "a measured one from the Crystallography Open Database"}, "defect_in_r²SCAN": {"supercell_vectors_Å": [[7.592, -6.575, 0.0], [-7.592, -2.192, 6.3], [-1.898, -7.671, -6.3]], "the_16_nearest_atoms_from_the_guest_by_charge_Å": {"+3, not settled": [["O", -1.26, 0.73, -0.98], ["O", -0.4, -1.64, -0.61], ["O", 1.21, 1.19, -0.6], ["F", 1.45, -0.84, 0.98], ["F", -0.53, 0.34, 1.97], ["O", -0.8, 0.5, -2.3], ["F", -2.68, -0.84, 0.93], ["F", -0.61, 2.76, 0.92], ["Y", 3.34, 0.36, -0.15], ["Y", 1.45, -3.03, -0.15], ["Y", -0.58, -1.92, -3.03], ["Y", 1.38, 1.48, -3.04], ["Y", 1.36, -0.72, 3.32], ["O", 3.27, -1.8, -0.7], ["Y", 1.28, 3.64, -0.12], ["Y", -2.53, -2.95, -0.11]], "+1": [["O", 0.0, -1.8, 0.11], ["O", 1.58, 0.87, 0.13], ["O", -1.57, 0.89, 0.15], ["O", -0.01, 0.03, -1.88], ["F", 0.0, 2.44, 1.83], ["F", -2.13, -1.27, 1.84], ["F", 2.15, -1.26, 1.86], ["Y", 0.0, -2.25, -2.27], ["F", -0.02, 0.02, 3.19], ["Y", 1.95, 1.12, -2.28], ["Y", -1.96, 1.11, -2.29], ["Y", -1.83, 3.28, 0.69], ["Y", 1.84, 3.28, 0.7], ["Y", -3.76, -0.06, 0.69], ["Y", 3.8, -0.06, 0.69], ["Y", -1.97, -3.28, 0.68]], "0": [["O", 1.58, 0.95, 0.01], ["O", -0.07, -1.86, -0.01], ["O", -0.05, 0.04, -1.97], ["O", -1.72, 0.97, -0.01], ["F", 2.06, -1.2, 1.73], ["F", -0.05, 2.45, 1.72], ["F", -2.17, -1.22, 1.73], ["F", -0.07, 0.04, 3.08], ["Y", -0.06, -2.19, -2.34], ["Y", 1.87, 1.13, -2.36], ["Y", -1.97, 1.12, -2.33], ["Y", 3.73, -0.02, 0.57], ["Y", 1.87, -3.22, 0.58], ["Y", 1.79, 3.29, 0.58], ["Y", -1.9, 3.25, 0.56], ["Y", -3.77, 0.01, 0.57]], "-1": [["O", 0.0, -2.04, -0.23], ["O", -1.77, 1.01, -0.21], ["O", 1.78, 1.01, -0.22], ["O", 0.0, 0.01, -2.14], ["F", -0.01, 2.37, 1.48], ["F", 2.06, -1.19, 1.49], ["F", -2.06, -1.2, 1.48], ["F", -0.01, 0.01, 2.82], ["Y", -1.88, 1.08, -2.5], ["Y", 0.0, -2.18, -2.51], ["Y", 1.89, 1.09, -2.5], ["Y", 1.85, 3.23, 0.36], ["Y", 1.89, -3.22, 0.34], ["Y", -3.74, 0.0, 0.35], ["Y", -1.87, 3.24, 0.34], ["Y", -1.89, -3.23, 0.33]], "-2": [["O", -0.67, -1.8, 0.05], ["O", 1.24, 1.47, 0.08], ["O", -0.72, 0.42, -1.9], ["F", 1.36, -0.81, 1.82], ["Y", 1.21, 1.48, -2.2], ["Y", -0.67, -1.79, -2.21], ["Y", 1.23, -2.86, 0.63], ["O", -2.75, 1.58, 0.03], ["Y", 3.1, 0.36, 0.62], ["F", -0.69, 0.42, 3.22], ["F", -2.77, -0.79, 1.76], ["F", -0.69, 2.78, 1.78], ["O", 1.24, -2.91, -1.64], ["O", 3.14, 0.4, -1.67], ["F", 1.26, -0.75, -3.28], ["O", 3.15, -1.82, 0.06]], "-3": [["O", 0.93, -1.71, 0.16], ["O", -1.03, 1.65, 0.2], ["O", 0.98, 0.56, -1.79], ["F", -1.22, -0.71, 1.96], ["Y", -0.98, 1.55, -2.06], ["Y", 0.85, -1.63, -2.08], ["Y", -1.0, -2.68, 0.67], ["Y", -2.84, 0.47, 0.7], ["O", -2.97, 0.54, -1.58], ["O", -1.04, -2.85, -1.61], ["F", 0.87, 0.51, 3.29], ["F", -1.07, -0.6, -3.22], ["O", -3.01, -1.73, 0.15], ["O", 3.01, 1.73, 0.11], ["F", 2.97, -0.66, 1.85], ["F", 0.9, 2.9, 1.86]]}}}, "notes": {"on all the methods": ["Charges from +4 to −4 were calculated, in a supercell of 66 atoms whose images lie 10.0 Å apart. There, at one mean-value k-point, away from Γ, VASP relaxed 147 defect structures with PBEsol, and then, with r²SCAN, the best at each charge that the defect held. A relaxation stops, often at its first step in the second functional, once it is predicted to gain under 4 meV more in the first or 8 meV in the second (16 after its first step), and that gain is counted. One that runs out of steps may have up to 50 meV left. The size correction (after Kumagai and Oba) uses a static permittivity of 11.8 to 12.6 by axis. Of the structures in PBEsol, 64 began from random distortions, at charges of +3, +2, +1, 0, −1, −2, −3 and −4, and two of these came to no usable end. Where PBEsol left other forms near the best there, the lowest few were relaxed in r²SCAN too. Last, 14 in PBEsol began from the best structure of a nearby charge. That stage found no clearly lower state that is counted. Since the first supercell's size can decide between close structures, two more of them, at charges of −1 and −3, were relaxed in r²SCAN in a larger one too. No clearly lower state came of that. Afterwards the best structure was relaxed again in r²SCAN with another net moment: 2 μB at +4 and 4 μB at +4. Such starting structures were picked by the spins that a hybrid or a second code had found in a first pass, by close d orbitals, or by the next charge's new spin. That gave a lower state, in the first supercell by 0.55 eV at +4 (from 0 to 2 μB). With 4 μB at +4 it came to no usable end.", "An electron that might trap itself beside it wasn't sought.", "Only the nearest neighbours are listed, so longer bonds may be left out.", "Every value leaves out spin–orbit coupling, which in r²SCAN hardly changes the host's gap.", "The host was relaxed with its symmetry kept. On a coarser k-mesh that both codes took, VASP's gap with the supercell's PAW files differs from our DFT code's in HSE06 by −0.002 eV (+0.0%), and in DD-RSH-CAM by +0.013 eV (+0.2%).", "DD-RSH-CAM's share of exact exchange comes from the electronic permittivity in r²SCAN, and wasn't made self-consistent. Fitted to the screening in the random-phase approximation on r²SCAN's bands, its inverse range is 1.47 Å⁻¹.", "The search can still miss a lower structure. In 91 settled defects of a random sample, twelve further random starting structures at each charge that they held lowered the least energy at some Fermi level by over 0.1 eV in 11, in r²SCAN's first supercell. The median of those falls was 0.4 eV (17% of the gap), and the largest 1.9 eV. Counting unstable charges too, 27 of 424 states fell by over 0.1 eV. This record's values include no such further random structures.", "To scale any error here, 0.1 eV is 1.5% of this crystal's gap in HSE06. The tests and other runs of ours that the methods' notes cite mostly used earlier builds of the programs."], "on r²SCAN": ["Aligned by the mean electrostatic potential, HSE06's valence-band top lies 0.74 eV below r²SCAN's, and its conduction-band bottom 0.39 eV above r²SCAN's, whose gap is 5.50 eV with the supercell's settings. Unless it is said below, a deep level stays put while those edges move, so its depth changes by that edge's shift.", "With r²SCAN, VASP also relaxed the states that are stable or nearly so in a larger supercell, of 132 atoms whose images lie 12.8 Å apart, and corrected them likewise. That changed their energies by +0.21 eV at +3, +0.21 eV at +2, +0.14 eV at +1, +0.06 eV at 0, +0.03 eV at −1, +0.02 eV at −2, +0.10 eV at −3 and +0.24 eV at −4. One more state was run in that cell, but at a charge of +4, a carrier that was held in the first cell didn't stay localised there by our test, which can be too strict, so its energy is less sure. The results include those changes, while the structures and the relaxation that follows a capture are the first cell's. Any other charge takes the change of the nearest one that was repeated. Counting from the valence-band top, the first cell alone gave (+3/+1) at 0.53 eV; (+1/0) at 1.68 eV; (0/−1) at 2.84 eV; (−1/−2) at 5.14 eV; (−2/−3) at 6.10 eV. Not all of that is settled.", "At a charge of 0, with four unpaired electrons and 78% of the atoms' spin on one Co, it has 4 O at 1.84 to 1.98 Å, where Y had 4 O at 2.26 Å and 4 F at 2.43 Å (of which 4 F are now 2.95 to 3.08 Å away), and lies 0.6 Å off the site. At a charge of −1, with three unpaired electrons and 91% of the atoms' spin on one Co, it has 4 O at 2.05 to 2.14 Å, where Y had 4 O at 2.26 Å and 4 F at 2.43 Å (of which 4 F are now 2.80 Å away), and lies 0.3 Å off the site. At a charge of +1, with five unpaired electrons and 66% of the atoms' spin on one Co, it has 4 O at 1.80 to 1.88 Å, where Y had 4 O at 2.26 Å and 4 F at 2.43 Å (of which 4 F are now 3.05 to 3.19 Å away), and lies 0.7 Å off the site. At a charge of −2, with two unpaired electrons and 92% of the atoms' spin on one Co, it has 3 O at 1.92 to 2.07 Å and 1 F at 2.41 Å, where Y had 4 O at 2.26 Å and 4 F at 2.43 Å (of which 1 O is now 3.18 Å away and 3 F are now 3.32 to 3.38 Å away), and lies 1.0 Å off the site. At a charge of −3, with one unpaired electron and 78% of the atoms' spin on one Co, it has 3 O at 1.96 to 2.11 Å and 1 F at 2.42 Å, where Y had 4 O at 2.26 Å and 4 F at 2.43 Å (of which 1 O is now 3.48 Å away and 3 F are now 3.45 to 3.57 Å away), and lies 1.3 Å off the site.", "At a charge of 0 the defect can capture an electron from the conduction-band bottom, which frees 3.83 eV. The atoms then move, by 2.8 amu^½ Å in mass-weighted distance, and give 1.38 eV to phonons, so the emission peaks at 2.45 eV. Of that relaxation, 0.47 eV is the correction for the cell's size, mostly for the ions' polarisation beyond it. The motion and its forces are only those within the cell. By the forces that set off that motion, the phonons' mean energy is 61 meV, and so the Huang–Rhys factor is 23. That makes the band 0.68 eV wide at half its height in the cold, and 0.75 eV at 300 K. The two states' parabolas cross 1.1 eV up, which is the classical barrier to capture without light. Any error in HSE06's gap passes into these energies. Stiff modes rule the phonons' mean energy, so the Huang–Rhys factor is a lower bound. This isn't the light of a transition within Co's own d or f shells, which wasn't calculated. The electron is taken from its band's edge, though by this method it first traps itself in this crystal, by perhaps 0.66 eV, which would lower the zero-phonon line by as much. In our tests of an earlier version of this method in GaN, emission peaks were 0.15 to 0.9 eV too low, or 4 to 26% of its gap.", "Where Co has a partly filled d or f shell, its levels are less sure, since r²SCAN misplaces such a shell.", "At a charge of +3, some of the holes are in a bond between the host's own O atoms. In r²SCAN the lowest such bond that we found in the perfect crystal, calculated likewise, has its own level (+2/0) 0.69 eV above the valence-band top. The defect's state in r²SCAN lies 0.40 eV higher than it would with such holes in such bonds far away, so they are taken as the host's, and that method counts no charge from +3 up. Whether a charge more positive than +1 is stable isn't known, since that turns on an energy that this method can't give.", "These numbers aren't settled, and are only for information. With the Fermi level at the valence-band top, the formation energy came out at −0.58 eV at a charge of +4, −0.78 eV at +3 and −0.11 eV at +2. Counted from the valence-band top, the runs put the level (+3/+1) at 0.49 eV.", "F₂ and O₂ are taken as no richer than at 1000 K and 1 bar, and all else is at 0 K. With the Fermi level less than 2.02 eV below the conduction-band bottom its energy is below zero, so it would form until it had pushed the Fermi level back.", "The size correction reaches 2.4 eV in the first supercell, so the energy at a charge of −4 is less sure. By this method, the last electron at a charge of −3 is bound hardly more deeply, if at all, than one that traps itself in the perfect crystal, which gains perhaps 0.66 eV with its self-interaction avoided. So it may belong or pass to the host, and that charge may not be stable. HSE06 often makes so wide a gap too narrow, by a few tenths of an eV or, in the widest, by over 2 eV, so levels may lie further from one edge or both than is given, and one just inside the true gap may be missed. The edges' error also passes into the formation energies of charged states, and of those with a shallow or localised carrier.", "The chemical potentials rest on energies at 0 K in r²SCAN, by our DFT code, of the elements, the host and any competing phases, each relaxed within its symmetry and searched for lower magnetic states in small cells. Those phases were picked from lists of known and predicted crystals by earlier calculations and learned potentials' estimates, so one may have been missed. Unmeasured cells that seem to be only the host with a little of the guest weren't counted.", "The potentials depend on a compound of which our lists have no measured structure. If it isn't really so stable, the defect would usually cost less."], "on HSE06": ["Our DFT code then relaxed the perfect cell and 14 of the defect's structures in HSE06, on the same lattice. The perfect cell's atoms moved by up to 0.01 Å, which gained 0.02 eV, and the defect's structures were given the same moves beforehand. The valence-band top and the gap of 6.64 eV are HSE06's by our DFT code for the crystal's own cell, whose atoms were relaxed likewise, but on a k-mesh and with its symmetry kept. That hardly changed the gap.", "At a charge of +3, some of the holes are in a bond between the host's own O atoms. In HSE06 the lowest such bond that we found in the perfect crystal, calculated likewise, has its own level (+2/0) 0.91 eV above the valence-band top. The defect's state in HSE06 lies 0.16 eV higher than it would with such holes in such bonds far away, so they are taken as the host's, and that method counts no charge from +3 up. Whether a charge more positive than +1 is stable isn't known.", "At each structure's end our DFT code searched for a lower electronic state, with the net spin free. The atoms were held in that search, so it can miss a state that is lower only once they have moved. For the states that count it found none more than 0.03 eV lower.", "At a charge of +4 the defect was also relaxed from the structure and spin that it has in DD-RSH-CAM, which gave the state that counts, whose gain on relaxing is from there. At a charge of +3 the defect was also relaxed from the structure and spin that it has in DD-RSH-CAM, which gave the state that counts, whose gain on relaxing is from there.", "With r²SCAN, VASP also relaxed the states that are stable or nearly so in a larger supercell, of 132 atoms whose images lie 12.8 Å apart, and corrected them likewise. That changed their energies by +0.21 eV at +3, +0.21 eV at +2, +0.14 eV at +1, +0.06 eV at 0, +0.03 eV at −1, +0.02 eV at −2, +0.10 eV at −3 and +0.24 eV at −4. One more state was run in that cell, but at a charge of +4, a carrier that was held in the first cell didn't stay localised there by our test, which can be too strict, so its energy is less sure. HSE06 wasn't run in that cell, and its energies at those charges are given the same changes. Any other charge takes the change of the nearest one that was repeated.", "As the Fermi level rises through the gap, the defect's charge seems to go from +3 to +1, then 0, then −1, then −2, then −3. (+3/+1) isn't settled, and came out 0.83 eV above the valence-band top and 5.81 eV below the conduction-band bottom. It takes more than one electron at once (negative U), and there the charge +2 lies 0.86 eV higher. (+1/0) lies 1.06 eV above the valence-band top and 5.58 eV below the conduction-band bottom. (0/−1) lies 2.48 eV above the valence-band top and 4.16 eV below the conduction-band bottom. (−1/−2) lies 5.48 eV above the valence-band top and 1.16 eV below the conduction-band bottom. (−2/−3) lies 6.41 eV above the valence-band top and 0.23 eV below the conduction-band bottom.", "Counting from the valence-band top, the study from r²SCAN's energies, in the same gap, has (+3/+1) at 0.49 eV; (+1/0) at 1.60 eV; (0/−1) at 2.81 eV; (−1/−2) at 5.13 eV; (−2/−3) at 6.18 eV. Not all of that study's levels are settled.", "At a charge of 0, with four unpaired electrons and 78% of the atoms' spin on one Co, it has 4 O at 1.84 to 1.98 Å, where Y had 4 O at 2.26 Å and 4 F at 2.43 Å (of which 4 F are now 2.95 to 3.09 Å away), and lies 0.6 Å off the site. At a charge of +1, with five unpaired electrons and 66% of the atoms' spin on one Co, it has 4 O at 1.78 to 1.86 Å, where Y had 4 O at 2.26 Å and 4 F at 2.43 Å (of which 4 F are now 3.06 to 3.20 Å away), and lies 0.7 Å off the site. At a charge of −1, with three unpaired electrons and 91% of the atoms' spin on one Co, it has 4 O at 2.06 to 2.13 Å, where Y had 4 O at 2.26 Å and 4 F at 2.43 Å (of which 4 F are now 2.80 to 2.85 Å away), and lies 0.3 Å off the site. At a charge of −2, with two unpaired electrons and 91% of the atoms' spin on one Co, it has 3 O at 1.96 to 2.09 Å and 1 F at 2.41 Å, where Y had 4 O at 2.26 Å and 4 F at 2.43 Å (of which 1 O is now 3.16 Å away and 3 F are now 3.29 to 3.34 Å away), and lies 1.0 Å off the site.", "The defect's own relaxation in HSE06 gained 0.08 eV at +4, 0.05 eV at +3, 0.06 eV at +2, 0.02 eV at +1, 0.00 eV at 0, 0.01 eV at −1, 0.03 eV at −2, 0.04 eV at −3 and 0.04 eV at −4.", "At a charge of 0 the defect can capture an electron from the conduction-band bottom, which frees 4.16 eV. The atoms then move, by 2.8 amu^½ Å in mass-weighted distance, and give 1.57 eV to phonons, so the emission peaks at 2.59 eV. Of that relaxation, 0.50 eV is the correction for the cell's size, mostly for the ions' polarisation beyond it. The motion and its forces are only those within the cell. By the forces that set off that motion, the phonons' mean energy is 63 meV, and so the Huang–Rhys factor is 25. That makes the band 0.74 eV wide at half its height in the cold, and 0.81 eV at 300 K. The two states' parabolas cross 1.1 eV up, which is the classical barrier to capture without light. Any error in HSE06's gap passes into these energies. Stiff modes rule the phonons' mean energy, so the Huang–Rhys factor is a lower bound. This isn't the light of a transition within Co's own d or f shells, which wasn't calculated. This hybrid's light, as it's calculated here, wasn't checked against measurement.", "Where Co has a partly filled d or f shell, its levels are less sure, since its starting structures and spins come from semilocal functionals, and a hybrid too can misplace such a shell. That near the conduction-band bottom, and at so high a charge, (−2/−3) may not lie in the gap at all, given the error of the correction for the cell's size.", "In the study in r²SCAN, the last electron at a charge of −3 is bound hardly more deeply, if at all, than one that traps itself in the perfect crystal, which gains perhaps 0.66 eV with its self-interaction avoided. So it may belong or pass to the host, and that charge may not be stable. HSE06 often makes so wide a gap too narrow, by a few tenths of an eV or, in the widest, by over 2 eV, so levels may lie further from one edge or both than is given, and one just inside the true gap may be missed.", "The search can miss holes that are trapped on separate anions, and the hybrid was given a further start for them only where its notes say so, on one choice of atoms. So a state with several holes may lie lower than any here, by some tenths of an eV or more, which would move or add levels on the valence band's side."], "on DD-RSH-CAM": ["Our DFT code then relaxed the perfect cell and 14 of the defect's structures in DD-RSH-CAM, on the same lattice. The perfect cell's atoms moved by up to 0.01 Å, which gained 0.02 eV, and the defect's structures were given the same moves beforehand. The valence-band top and the gap of 8.52 eV are DD-RSH-CAM's by our DFT code for the crystal's own cell, whose atoms were relaxed likewise, but on a k-mesh and with its symmetry kept. That hardly changed the gap. DD-RSH-CAM's share of exact exchange falls from 100% at short range to 31% at long range, which is the inverse of the crystal's electronic permittivity, and is half way between at 0.3 Å.", "At a charge of +4, some of the holes are in a bond between the host's own O atoms. In DD-RSH-CAM the lowest such bond that we found in the perfect crystal, calculated likewise, has its own level (+2/0) 2.20 eV above the valence-band top. The defect's state in DD-RSH-CAM lies 0.26 eV higher than it would with such holes in such bonds far away (by that bond's energy in the first supercell), so that method counts no charge from +4 up. Whether a charge more positive than +3 is stable isn't known.", "At each structure's end our DFT code searched for a lower electronic state, with the net spin free. The atoms were held in that search, so it can miss a state that is lower only once they have moved. At a charge of +4 the state that counts is that search's, with six unpaired electrons, and lies 0.17 eV below the state with two unpaired electrons from which the search began, which is part of its gain on relaxing. At a charge of +2 the state that counts is that search's, with six unpaired electrons, and lies 0.18 eV below the state with two unpaired electrons from which the search began, which is part of its gain on relaxing.", "At a charge of +4 the defect was also relaxed from the structure and spin that it has in HSE06, which gave no clearly lower state that it holds tightly. At a charge of +3 the defect was also relaxed from the structure and spin that it has in HSE06, which gave no clearly lower state that it holds tightly.", "With r²SCAN, VASP also relaxed the states that are stable or nearly so in a larger supercell, of 132 atoms whose images lie 12.8 Å apart, and corrected them likewise. That changed their energies by +0.21 eV at +3, +0.21 eV at +2, +0.14 eV at +1, +0.06 eV at 0, +0.03 eV at −1, +0.02 eV at −2, +0.10 eV at −3 and +0.24 eV at −4. One more state was run in that cell, but at a charge of +4, a carrier that was held in the first cell didn't stay localised there by our test, which can be too strict, so its energy is less sure. DD-RSH-CAM wasn't run in that cell, and its energies at those charges are given the same changes. Any other charge takes the change of the nearest one that was repeated.", "As the Fermi level rises through the gap, the defect's charge seems to go from +4 to +3, then 0, then −1, then −2, then −4. (+4/+3) isn't settled, and came out 1.06 eV above the valence-band top and 7.47 eV below the conduction-band bottom. (+3/0) lies 2.20 eV above the valence-band top and 6.32 eV below the conduction-band bottom. It takes more than one electron at once (negative U), and there the charge +2 lies 0.87 eV higher and +1 lies 0.72 eV higher. (0/−1) lies 3.50 eV above the valence-band top and 5.02 eV below the conduction-band bottom. (−1/−2) lies 7.65 eV above the valence-band top and 0.88 eV below the conduction-band bottom. (−2/−4) lies 8.08 eV above the valence-band top and 0.45 eV below the conduction-band bottom. It takes more than one electron at once, but there the charge −3 lies 0.01 eV higher, so near that a negative U isn't shown.", "Counting from the valence-band top, the study from r²SCAN's energies, in HSE06's gap of 6.6 eV, has (+3/+1) at 0.49 eV; (+1/0) at 1.60 eV; (0/−1) at 2.81 eV; (−1/−2) at 5.13 eV; (−2/−3) at 6.18 eV. That puts (+3/+1) 6.15 eV, (+1/0) 5.04 eV, (0/−1) 3.83 eV, (−1/−2) 1.51 eV and (−2/−3) 0.46 eV below HSE06's conduction-band bottom. Not all of that study's levels are settled.", "At a charge of 0, with four unpaired electrons and 85% of the atoms' spin on one Co, it has 4 O at 1.84 to 1.95 Å, where Y had 4 O at 2.26 Å and 4 F at 2.43 Å (of which 4 F are now 2.98 to 3.13 Å away), and lies 0.6 Å off the site. At a charge of −1, with three unpaired electrons and 95% of the atoms' spin on one Co, it has 4 O at 2.07 to 2.14 Å, where Y had 4 O at 2.26 Å and 4 F at 2.43 Å (of which 4 F are now 2.81 to 2.86 Å away), and lies 0.3 Å off the site. At a charge of −2, with two unpaired electrons and 85% of the atoms' spin on one Co, it has 3 O at 1.96 to 2.06 Å and 1 F at 2.38 Å, where Y had 4 O at 2.26 Å and 4 F at 2.43 Å (of which 1 O is now 3.14 Å away and 3 F are now 3.28 to 3.34 Å away), and lies 0.9 Å off the site. At a charge of +4, with six unpaired electrons and 57% of the atoms' spin on one Co, it has 3 O at 1.75 to 2.03 Å and 2 F at 1.89 to 1.94 Å, where Y had 4 O at 2.26 Å and 4 F at 2.43 Å (of which 1 O is now 2.56 Å away and 2 F are now 2.67 to 3.02 Å away), and lies 0.7 Å off the site, and one O atom has moved 1.1 Å towards the defect's site, and two O have formed a bond of 1.28 Å.", "The defect's own relaxation in DD-RSH-CAM gained 1.98 eV at +4, 1.23 eV at +3, 1.70 eV at +2, 0.10 eV at +1, 0.02 eV at 0, 0.03 eV at −1, 0.11 eV at −2, 0.17 eV at −3 and 0.15 eV at −4.", "At a charge of 0 the defect can capture an electron from the conduction-band bottom, which frees 5.02 eV. Of that relaxation, 0.52 eV is the correction for the cell's size, mostly for the ions' polarisation beyond it. The motion and its forces are only those within the cell. By the forces that set off that motion, the phonons' mean energy is 68 meV, and so the Huang–Rhys factor is 27. That makes the band 0.83 eV wide at half its height in the cold, and 0.89 eV at 300 K. The two states' parabolas cross 1.4 eV up, which is the classical barrier to capture without light. Any error in DD-RSH-CAM's gap passes into these energies. Stiff modes rule the phonons' mean energy, so the Huang–Rhys factor is a lower bound. This isn't the light of a transition within Co's own d or f shells, which wasn't calculated. This hybrid's light, as it's calculated here, wasn't checked against measurement.", "Where Co has a partly filled d or f shell, its levels are less sure, since its starting structures and spins come from semilocal functionals, and a hybrid too can misplace such a shell.", "In the study in r²SCAN, the last hole at a charge of +3 is bound hardly more deeply, if at all, than one that traps itself in the perfect crystal, which gains 0.97 eV with its self-interaction avoided. So it may belong or pass to the host, and that charge may not be stable. In the study in r²SCAN, the last electron at a charge of −4 is bound hardly more deeply, if at all, than one that traps itself in the perfect crystal, which gains perhaps 0.66 eV with its self-interaction avoided. So it may belong or pass to the host, and that charge may not be stable. In our tests on oxides of Zn, Cd or main-group metals, DD-RSH-CAM's gap was usually wider than the measured one, in nine of them by 0.7 eV on average. So this gap may be too wide, and levels may lie nearer one edge or both than is given.", "The search can miss holes that are trapped on separate anions, and the hybrid was given a further start for them only where its notes say so, on one choice of atoms. So a state with several holes may lie lower than any here, by some tenths of an eV or more, which would move or add levels on the valence band's side.", "At a charge of +3, some of the holes are in a bond between the host's own O atoms. In DD-RSH-CAM the lowest such bond that we found in the perfect crystal, calculated likewise, has its own level (+2/0) 2.20 eV above the valence-band top. To move two of the defect's holes into one far away would cost 0.73 eV at +3.", "No charge more positive than +4 was calculated, though it may reach one, so a level may be missing, and the formation energy too high."]}, "run_times": ["HSE06 single point, with a search for lower states, in our DFT code, 2 runs (66 atoms): 251 to 1,118 s each on 8 vCPUs (AMD EPYC, Intel Xeon).", "HSE06 relaxation, with a search for lower states, in our DFT code, 15 runs (66 atoms): 174 to 2,739 s each on 8 vCPUs (AMD EPYC, Intel Xeon).", "HSE06 band edges of the host in our DFT code (6 atoms): 12 s on 16 vCPUs (AMD EPYC).", "HSE06 relaxation of the host's own cell in our DFT code (6 atoms): 43 s on 8 vCPUs (AMD EPYC).", "HSE06 band edges of the host in our DFT code (6 atoms): 22 s on 8 vCPUs (AMD EPYC).", "DD-RSH-CAM single point, with a search for lower states, in our DFT code, 2 runs (66 atoms): 415 to 2,193 s each on 8 vCPUs (AMD EPYC, Intel Xeon).", "DD-RSH-CAM relaxation, with a search for lower states, in our DFT code, 15 runs (66 atoms): 368 to 13,168 s each on 8 vCPUs (AMD EPYC, Intel Xeon).", "DD-RSH-CAM band edges of the host in our DFT code (6 atoms): 27 s on 16 vCPUs (AMD EPYC).", "DD-RSH-CAM relaxation of the host's own cell in our DFT code (6 atoms): 59 s on 8 vCPUs (AMD EPYC).", "DD-RSH-CAM band edges of the host in our DFT code (6 atoms): 104 s on 8 vCPUs (Intel Xeon).", "HSE06 single point of a reference in our DFT code, 2 runs (2 atoms): 32 to 372 s each on 8 vCPUs (AMD EPYC).", "r²SCAN single point, with a search for lower states, in our DFT code, 7 runs (66 atoms): 31 to 195 s each on 8 vCPUs (AMD EPYC, Intel Xeon).", "r²SCAN single point of a reference in our DFT code, 2 runs (2 atoms): 7 to 30 s each on 8 vCPUs (AMD EPYC)."]}